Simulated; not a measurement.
{"formula": "Ni4Ge3Si", "space_group": "P2_1/m", "property": "surface energy and work function", "of": {"face": "(1 0 -1)", "termination": "Ge, with Ni at 0.41 Å beneath it as cut"}, "method": {"name": "r²SCAN on a slab", "program": "dft", "known_error": "In our r²SCAN tests, work functions were 0.2 eV too low on average and up to 0.7 (37 faces of 16 crystals), and five elements' mean surface energies within 21% of measurement; compounds' are untested."}, "notes": ["The slab has no spin, so any moment that Ni would take up at the face is left out.", "The surface stress is rough: in our test on one face of a metal, it went from 0.8 to 1.9 N/m with the mesh and the thickness.", "The cut breaks 27.8 Ni–Ge (2.32 to 2.45 Å), 13.9 Ni–Ni (2.77 to 2.84 Å) and 4.6 Ge–Ge (2.81 Å) bonds per nm², for the two new faces together.", "The slab is bare and stoichiometric. A learned potential (PET-OMat) chose its cut and starting positions, from which r²SCAN relaxed it. A reconstruction may have been missed, and no other thickness was tried."], "structure": {"cell": {"a": 5.28, "b": 3.406, "c": 11.514, "beta": 90.03}, "sites": [["Ni", "2e", 0.001, 0.25, 0.0984], ["Ni", "2e", 0.482, 0.25, 0.1567], ["Ni", "2e", 0.502, 0.25, 0.6577], ["Ni", "2e", 0.9933, 0.25, 0.5986], ["Ge", "2e", 0.3103, 0.25, 0.4579], ["Ge", "2e", 0.3122, 0.25, 0.9554], ["Ge", "2e", 0.8114, 0.25, 0.2903], ["Si", "2e", 0.8144, 0.25, 0.7921]], "relaxed_in": "r²SCAN", "starting_structure": "an ordered model of a disordered alloy, made by putting other elements into a structure from the Materials Project or the Crystallography Open Database and relaxing it with the learned potential PET-OMat", "slab": {"atoms": 48, "thickness_A": 14.4, "surface_cell": {"a": 3.41, "b": 12.66, "gamma": 90.0}}}, "values": {"surface_energy_J_per_m2": 1.81, "work_function_eV": 4.73, "tensile_surface_stress_averaged_over_directions_N_per_m": 2.1, "outer_atoms_move_out_from_slab_middle_A": {"Ge": -0.12}}, "ground_state": {"method": "r²SCAN", "program": "dft", "energy_above_hull_meV_per_atom": 21, "magnetic_order": "none"}, "run_times": {"this_property": ["The learned potential PET-OMat, first guess at the structure, which DFT may not use (16 atoms): 7 s on 4 vCPUs (AMD EPYC).", "The learned potential PET-OMat, screening and relaxations of candidate slabs, 4 runs (at most 112 atoms): from 50 s (1 face) to 3.2 min (14 faces) on 16 vCPUs, summing to 6.6 min.", "r²SCAN relaxation in a fixed cell, 5 runs (cell with vacuum, 5 steps): from 15 s (16 atoms, 77 k-points) to 62 s (32 atoms, 44 k-points) on 16 vCPUs (AMD EPYC), summing to 2.9 min.", "r²SCAN single point, 8 runs: from 14 s (16 atoms, 176 k-points, cell with vacuum) to 68 s (48 atoms, 80 k-points, cell with vacuum) on 16 vCPUs (AMD EPYC), summing to 4.8 min.", "Together these used 3.8 vCPU-hours.", "These runs were for 5 cuts of its faces together."]}}